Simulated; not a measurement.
{"formula": "TlAcI", "space_group": "R-3m", "property": "lattice thermal conductivity", "of": {"temperature_K": 600}, "method": {"name": "the phonons' Boltzmann equation with three-phonon, four-phonon and isotope scattering, and wave-like tunnelling between branches, on forces from r²SCAN+rVV10", "program": "The DFT code, phono3py 4.13 and FourPhonon 1.3, with our own scripts for the force constants", "known_error": "In our test of r²SCAN+rVV10 near 300 K on 14 crystals of layers or chains, and none of molecules, it was typically a factor of 1.4 from the measured value, and mostly too high."}, "notes": ["The crystal is taken as perfectly ordered, and any mixing of its elements on one kind of site, as in a solid solution, would usually lower the conductivity, and greatly if their masses differ widely.", "The conductivity is a mean over directions, for the perfect lattice as it is at 0 K, whether or not that survives to this temperature.", "The force constants were fitted to the forces in 124 randomly displaced supercells, with Born charges found by perturbation theory with r²SCAN.", "Across weak bonds the value is the least sure: in three layered crystals, other random supercells moved it by 11 to 24%, and the ratio of the best direction to the worst by up to 37%.", "The strongest bonds set the cubic forces' share, which says little of a loosely held atom.", "The carriers' medians are weighted by the heat that each mode carries, and that of the free path needn't be the product of the other two. These medians follow whichever modes still carry the heat, so more scattering can raise them.", "The carriers' speed along a direction is only its part that way, and the figures that name no direction are of the mean.", "Branches are counted from the lowest at each wavevector.", "The phonons' mesh has 2,025 wavevectors, and a listed mode's share of the heat is that of all its equivalent wavevectors together. The modes nearest Γ also stand for the longer waves that the mesh misses, so their shares, and those of the lowest frequencies, depend on the mesh. The four-phonon rates are sampled at random, so the lifetime and share of a mode that is scattered mostly that way can be far off.", "Tunnelling between branches is in the conductivity, and is left out of the shares of the heat and of the medians.", "Ac is taken as one isotope, and the defects that radioactive decay leaves in a real crystal, which lower its conductivity, are left out.", "Wavevectors q are in the reciprocal axes of the conventional cell.", "The vibrations are calculated without spin–orbit coupling, which can shift them with such heavy atoms.", "The remaining notes are on the crystal's structure and ground state.", "Without spin–orbit coupling, the gap in r²SCAN+rVV10 of a halide of Tl or Pb is typically about 10% too narrow.", "With spin–orbit coupling a gap in r²SCAN+rVV10 is usually too narrow, so it needn't be nearer the real one than the gap without."], "caution": "Some of these results are doubtful; see the notes after them.", "values": {"conductivity_W_per_m_K": 0.95, "conductivity_by_axis_W_per_m_K": {"a": 1.3, "b": 1.3, "c": 0.31}, "isotopically_pure_conductivity_W_per_m_K": 0.95, "conductivity_in_100_nm_grains_W_per_m_K": 0.77, "conductivity_by_axis_within_one_100_nm_grain_W_per_m_K": {"a": 1.0, "b": 1.0, "c": 0.23}, "frequency_below_which_heat_is_carried_in_100_nm_grains_cm-1": {"50%": 28, "90%": 87}, "percent_of_heat_by_the_lowest_three_branches_in_100_nm_grains": 66, "lattice_thermal_diffusivity_mm2_per_s": 0.91, "isochoric_heat_capacity_MJ_per_m3_K": 1.04, "heat_carriers": {"median_free_path_nm": 17, "median_speed_km_per_s": 1.2, "median_lifetime_ps": 13, "percent_of_heat_capacity_that_carries_half_the_heat": 2.3}, "heat_carriers_along_the_best_direction": {"median_speed_km_per_s": 0.99, "median_lifetime_ps": 13, "percent_of_heat_capacity_that_carries_half_the_heat": 1.5}, "heat_carriers_along_the_worst_direction": {"median_speed_km_per_s": 0.54, "median_lifetime_ps": 23, "percent_of_heat_capacity_that_carries_half_the_heat": 0.35}, "frequency_below_which_heat_is_carried_cm-1": {"50%": 26, "90%": 82}, "percent_of_heat_by_frequency_cm-1": {"0 to 10": 12, "10 to 20": 24, "20 to 30": 25, "30 to 40": 12, "40 to 50": 4, "50 to 60": 7, "60 to 70": 2, "70 to 80": 3, "80 to 90": 4, "90 to 100": 3, "over 100": 5}, "percent_of_heat_by_branch": {"1": 20, "2": 26, "3": 27, "4": 3, "5": 3, "6": 4, "7 to 18": 17}, "modes_that_carry_the_most_heat": [{"branch": 3, "at": "q = (1/15, 0, 0)", "equivalent_wavevectors": 6, "frequency_cm-1": 14, "speed_km_per_s": 2.6, "lifetime_ps": 46, "percent_of_heat": 4.2}, {"branch": 3, "at": "q = (0, 1/15, 1/3)", "equivalent_wavevectors": 6, "frequency_cm-1": 15, "speed_km_per_s": 2.5, "lifetime_ps": 41, "percent_of_heat": 2.8}, {"branch": 2, "at": "q = (1/15, 0, 0)", "equivalent_wavevectors": 6, "frequency_cm-1": 8, "speed_km_per_s": 1.4, "lifetime_ps": 81, "percent_of_heat": 2.1}, {"branch": 2, "at": "q = (1/15, 0, 1/3)", "equivalent_wavevectors": 6, "frequency_cm-1": 8, "speed_km_per_s": 1.3, "lifetime_ps": 99, "percent_of_heat": 1.7}, {"branch": 3, "at": "q = (1/15, 0, 1/3)", "equivalent_wavevectors": 6, "frequency_cm-1": 15, "speed_km_per_s": 2.5, "lifetime_ps": 24, "percent_of_heat": 1.6}, {"branch": 3, "at": "q = (0, 0, 1/3)", "equivalent_wavevectors": 2, "frequency_cm-1": 6, "speed_km_per_s": 1.8, "lifetime_ps": 210, "percent_of_heat": 1.5}, {"branch": 3, "at": "q = (1/15, 1/15, 1/3)", "equivalent_wavevectors": 12, "frequency_cm-1": 24, "speed_km_per_s": 2.2, "lifetime_ps": 17, "percent_of_heat": 1.4}, {"branch": 2, "at": "q = (1/15, 1/15, 1/3)", "equivalent_wavevectors": 12, "frequency_cm-1": 14, "speed_km_per_s": 1.5, "lifetime_ps": 27, "percent_of_heat": 0.9}], "heat_capacity_weighted_anharmonic_linewidth_percent_of_frequency": 2.8, "that_linewidth_without_four_phonon_scattering_percent": 1.7, "cubic_forces_at_classical_thermal_displacements_percent_of_harmonic": 30, "four_phonon_percent_of_heat_carrying_phonons_scattering": 21, "tunnelling_percent_of_conductivity": 12}, "structure": {"cell": {"a": 4.817, "c": 35.47}, "sites": [["Tl", "6c", 0, 0, 0.1515], ["Ac", "6c", 0, 0, 0.4357], ["I", "6c", 0, 0, 0.2877]], "relaxed_in": "r²SCAN+rVV10", "starting_structure": "a calculated one from the Alexandria database"}, "ground_state": {"method": "r²SCAN+rVV10", "program": "dft", "energy_above_hull_meV_per_atom": 0, "magnetic_order": "none"}, "notes_on_the_results": {"notes": ["The conductivity would be 29% higher without four-phonon scattering, and 3% lower in the relaxation-time approximation.", "Our own correction for the longest sound waves, which phono3py's mesh samples poorly, gives 7% of the conductivity.", "The grains' walls are taken to scatter every phonon. The conductivity in grains includes 0.11 W/(m K) of tunnelling, which was calculated again with the walls' scattering added to the modes' widths. The values by axis within one grain include tunnelling.", "Tunnelling isn't calculated again for the mean values without four-phonon scattering and with one isotope of each element, but is held at 0.11 W/(m K).", "By the fitted force constants, the lowest optical mode at Γ is 46 cm⁻¹, moving the atoms mostly perpendicular to c, with 51% of its kinetic energy on I and 45% on Ac; and the lowest mode of the waves that double the cell, at q = (0, 0, 3/2), is 10 cm⁻¹, moving the atoms mostly perpendicular to c, with 42% of its kinetic energy on Ac, 39% on Tl and 19% on I. Under 40 cm⁻¹ the fit can be off by tens of cm⁻¹, and can hide a weak instability. A mode can be low because its atoms are heavy, so these shares needn't show which atom is held most loosely.", "A separate calculation of its harmonic spectrum, by frozen waves, found no imaginary mode at its own wavevectors."]}, "run_times": {"this_property": ["Drawing of randomly displaced supercells: 1 s on 4 vCPUs (AMD EPYC).", "r²SCAN+rVV10 single point, 124 runs: from 51 s (18 atoms, 16 k-points) to 4.2 min (30 atoms, 20 k-points) on 16 vCPUs (Intel Xeon), summing to 3.8 h.", "r²SCAN+rVV10 single point, 4 runs (18 atoms, 2×2×2 k-mesh): 3.5 to 3.6 min each on 4 vCPUs (Intel Xeon), summing to 14 min.", "r²SCAN DFPT permittivity and Born charges with their ground state (6 atoms, 200 k-points, 768-point non-uniform k-mesh for the field's response in a reduced basis): 13 min on 16 vCPUs (Intel Xeon).", "phono3py and FourPhonon, phonon Boltzmann transport with three-phonon scattering and randomly sampled four-phonon processes, after a fit of force constants to given forces (6 atoms, 2,025 three-phonon q-points): 3.2 min on 16 vCPUs (Intel Xeon).", "Together these used 66 vCPU-hours."]}}